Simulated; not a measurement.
{"formula": "RbAg2BiCl6", "space_group": "R3", "property": "Bader charges", "method": {"name": "r²SCAN+rVV10, with Bader's analysis of the density", "program": "our DFT code", "known_error": "In our tests on over 100 crystals, our DFT code's and VASP's mean charges of an element differed by 0.01 e in the median, and by about 0.3 e at most, in perchlorates, where our DFT code's match a calculation with all the electrons."}, "notes": ["A Bader charge is not an oxidation state: in a salt it's usually smaller, and in an alloy it also counts how the atoms share the space.", "Our own script averages the atoms' charges, and gives any maximum of the density on a bond between two like atoms of a non-metal or metalloid to those atoms.", "The values leave out spin–orbit coupling.", "The remaining notes are on the crystal's structure and ground state.", "r²SCAN+rVV10 puts Cu's and Ag's filled d levels too high, so such a compound's gap is typically 1 to 2 eV too narrow, and can close.", "With spin–orbit coupling a gap in r²SCAN+rVV10 is usually too narrow, so it needn't be nearer the real one than the gap without."], "values": {"mean_charges_e": {"Rb": 0.88, "Ag": 0.62, "Bi": 1.75, "Cl": -0.64}, "mean_basin_volumes_Å3": {"Rb": 28.3, "Ag": 19.8, "Bi": 21.3, "Cl": 31.0}}, "structure": {"cell": {"a": 7.123, "c": 19.002}, "sites": [["Rb", "3a", 0, 0, 0], ["Ag", "3a", 0, 0, 0.2035], ["Ag", "3a", 0, 0, 0.7295], ["Bi", "3a", 0, 0, 0.5316], ["Cl", "9b", 0.0113, 0.3338, 0.7951], ["Cl", "9b", 0.1047, 0.7582, 0.2899]], "relaxed_in": "r²SCAN+rVV10", "starting_structure": "a calculated one from the Alexandria database"}, "ground_state": {"method": "r²SCAN+rVV10", "program": "our DFT code", "energy_above_hull_meV_per_atom": 37, "magnetic_order": "none"}, "run_times": {"this_property": ["Our DFT code, r²SCAN+rVV10 single point with Bader charges (10 atoms, 162 k-points): 51 s on 4 vCPUs (Intel Xeon)."]}}